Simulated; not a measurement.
{"formula": "AgCoInF6", "space_group": "P-31c", "property": "dielectric response", "method": {"name": "r²SCAN+U (U = 2.3 eV on Co) finite displacements for the vibrations and the Born charges, by forces and Berry phases, and HSE06 perturbation theory for the electronic permittivity, at 0 K, in its magnetic order", "program": "dft", "known_error": "In our tests of this method on magnetic insulators in which HSE06 gave a value, most of them with a U, the electronic permittivity was typically 5% from the measured one (12 crystals, whose mean errors reached 10%), and the static one typically 7% (15, many measured at room temperature, whose mean errors reached 21%)."}, "notes": ["Perturbation theory here doesn't take r²SCAN with spin, so the electronic permittivity is HSE06's, on the same structure.", "The indices and the reflectance, at normal incidence, hold well below the gap and above the vibrations, and the polarisability is by Clausius and Mossotti's relation. A single permittivity is a mean over directions, and the single index and the reflectance follow from the mean electronic permittivity. The principal indices are listed lowest first, and the birefringence is their spread.", "Tensors have x along a and y in the plane of a and b, and a Born tensor is that of the atom at its site's listed position, with a row for each direction of the field.", "The listed frequencies are harmonic, at Γ and transverse, with each degenerate set given once. Stability away from Γ wasn't calculated.", "The remaining notes are on the crystal's structure and ground state.", "In our tests on five chlorides and bromides, the gap in r²SCAN with a U was up to 1.5 eV too narrow. We have tested no fluoride, whose gap may be several eV too narrow.", "r²SCAN+U can choose the wrong magnetic order, or give one to a crystal that really has none."], "caution": "The crystal's structure or ground state is in some doubt; see the notes after the results.", "values": {"static_permittivity": 5.98, "electronic_permittivity": 2.3, "ionic_permittivity": 3.68, "refractive_index": 1.52, "principal_refractive_indices": [1.482, 1.534, 1.534], "birefringence": 0.051, "reflectance_below_the_gap": 0.042, "electronic_polarisability_Å3_per_formula_unit": 9.54, "static_permittivity_tensor": [[5.58, 0, 0], [0, 5.58, 0], [0, 0, 6.79]], "electronic_permittivity_tensor": [[2.35, 0, 0], [0, 2.35, 0], [0, 0, 2.2]], "born_charges_e": [{"site": "Ag", "mean": 1.38, "tensor": [[1.35, -0.02, 0], [0.02, 1.35, 0], [0, 0, 1.44]]}, {"site": "Co", "mean": 2.12, "tensor": [[2.29, 0, 0], [0, 2.29, 0], [0, 0, 1.79]]}, {"site": "In", "mean": 3.09, "tensor": [[3.31, 0, 0], [0, 3.31, 0], [0, 0, 2.64]]}, {"site": "F", "mean": -1.1, "tensor": [[-1.25, -0.15, 0.17], [-0.12, -1.06, -0.28], [0.2, -0.28, -0.98]]}], "infrared_active_frequencies_cm-1": [68, 74, 99, 99, 102, 170, 175, 225, 278, 330, 348, 360, 409, 445], "permittivity_that_each_adds": [1.09, 0.01, 0.22, 0.33, 0.01, 0.01, 0.54, 0.02, 0.05, 0.28, 0.26, 0.57, 0.14, 0.15], "other_optical_frequencies_cm-1": [47, 63, 90, 96, 118, 179, 183, 188, 195, 225, 266, 340, 355, 360, 408, 408, 437, 467, 474, 474], "highest_polar_longitudinal_frequency_cm-1": 499}, "structure": {"cell": {"a": 5.545, "c": 9.928}, "sites": [["Ag", "2b", 0, 0, 0], ["Co", "2c", "1/3", "2/3", 0.25], ["In", "2d", "2/3", "1/3", 0.25], ["F", "12i", 0.0051, 0.3668, 0.1417]], "relaxed_in": "r²SCAN+U (U = 2.3 eV on Co)", "starting_structure": "a calculated one from the Alexandria database"}, "ground_state": {"method": "r²SCAN+U", "program": "dft", "energy_above_hull_meV_per_atom": 43, "magnetic_order": "ferromagnetic", "kind_of_order_is_decided_in_this_method": false}, "notes_on_the_results": {"notes": ["Of the 3.68 that the ions add to the mean permittivity, 1.09 comes from the vibration at 68 cm⁻¹ (kinetic energy 54% Ag and 42% F), 0.57 from that at 360 cm⁻¹ (81% F and 17% Co) and 0.54 from that at 175 cm⁻¹ (85% F and 13% In). The polar vibrations' mean frequency, weighted by what each adds and taken over inverse squares, is 107 cm⁻¹.", "The lowest optical vibration's kinetic energy is 41% In, 39% F and 20% Co, and the highest one's 100% F.", "The structure's symmetry forbids piezoelectricity.", "For comparison, the crystal was relaxed again and calculated wholly in PBEsol, with a U of 3.32 eV on Co. Its volume there is 0.1% larger. Its gap on the k-mesh is then 1.48 eV. That gives a mean electronic permittivity of 2.69 and a static one of 6.56, with the lowest vibration at 42 cm⁻¹. That relaxation, and any run in PBEsol with phonons or Berry phases, count in this record's times, but not in its values.", "The remaining notes are on the crystal's structure and ground state.", "The magnetic order is undecided, since the lowest states are too close to rank with confidence."]}, "run_times": {"this_property": ["r²SCAN+U finite-difference Γ-point phonons with their ground state (18 atoms, 75 k-points, spin-polarised): 6.7 min on 16 vCPUs (Intel Xeon).", "r²SCAN+U single point with Berry-phase polarisation (18 atoms, 108 k-points, spin-polarised): 64 s on 4 vCPUs (Intel Xeon).", "r²SCAN+U single point with Berry-phase polarisation, 9 runs (18 atoms, 108 k-points, spin-polarised): 48 s to 1.9 min each on 16 vCPUs (Intel Xeon), summing to 11 min.", "HSE06 single point (18 atoms, 32 k-points, spin-polarised): 1.7 min on 16 vCPUs (Intel Xeon).", "HSE06 DFPT permittivity and Born charges with their ground state (18 atoms, 32 k-points, further k-points of its own for the field's response, spin-polarised): 13 min on 32 vCPUs (Intel Xeon).", "PBEsol+U single point, 5 runs (18 atoms, spin-polarised): from 17 s (32 k-points, light settings) to 70 s (196 k-points) on 4 vCPUs (Intel Xeon), summing to 2.6 min.", "PBEsol+U search for the lowest filling of the orbitals, 2 runs (18 atoms, 12 k-points, spin-polarised, light settings): 9 s to 1.9 min each on 4 vCPUs (Intel Xeon).", "PBEsol+U relaxation (18 atoms, 48 k-points, spin-polarised, 6 steps): 13 s on 16 vCPUs (Intel Xeon).", "PBEsol+U single point with band energies, 2 runs (18 atoms, 196 k-points, spin-polarised): 23 s (bands at 27 k-points) and 33 s (bands at 35 k-points) on 16 vCPUs (Intel Xeon).", "PBEsol+U DFPT Γ-point phonons, permittivity and Born charges with their ground state (18 atoms, 108 k-points, 144-point k-mesh for the field's response in a reduced basis, spin-polarised): 27 min on 16 vCPUs (Intel Xeon).", "Together these used 20 vCPU-hours."]}}